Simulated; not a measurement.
{"formula": "Y2Cu2O5", "space_group": "Pna2_1", "property": "dielectric response", "method": {"name": "r²SCAN finite displacements for the vibrations and the Born charges, by forces and Berry phases, and HSE06 perturbation theory for the electronic permittivity, at 0 K, in its magnetic order", "program": "dft", "known_error": "In our tests of this method on magnetic insulators in which HSE06 gave a value, most of them with a U, the electronic permittivity was typically 5% from the measured one (12 crystals, whose mean errors reached 10%), and the static one typically 7% (15, many measured at room temperature, whose mean errors reached 21%)."}, "notes": ["Perturbation theory here doesn't take r²SCAN with spin, so the electronic permittivity is HSE06's, on the same structure.", "The indices and the reflectance, at normal incidence, hold well below the gap and above the vibrations, and the polarisability is by Clausius and Mossotti's relation. A single permittivity is a mean over directions, and the single index and the reflectance follow from the mean electronic permittivity. The principal indices are listed lowest first, and the birefringence is their spread.", "Tensors have x along a and y in the plane of a and b, and a Born tensor is that of the atom at its site's listed position, with a row for each direction of the field. An element's sites are numbered in the structure's order.", "The listed frequencies are harmonic, at Γ and transverse, with each degenerate set given once. Stability away from Γ wasn't calculated.", "The static permittivity is for a cell that keeps its shape, so it leaves out any part from a piezoelectric strain.", "The remaining notes are on the crystal's structure and ground state.", "r²SCAN can choose the wrong magnetic order, or give one to a crystal that really has none."], "caution": "Some of these results are doubtful; see the notes after them.", "structure": {"cell": {"a": 10.804, "b": 3.506, "c": 12.451}, "sites": [["Y", "4a", 0.0429, 0.2203, 0], ["Y", "4a", 0.2074, 0.2194, 0.3281], ["Cu", "4a", 0.0116, 0.34, 0.7161], ["Cu", "4a", 0.2378, 0.1556, 0.6125], ["O", "4a", 0.075, 0.7264, 0.3545], ["O", "4a", 0.0725, 0.2775, 0.5666], ["O", "4a", 0.1248, 0.3467, 0.1641], ["O", "4a", 0.1754, 0.7234, 0.9743], ["O", "4a", 0.1768, 0.2164, 0.7625]], "relaxed_in": "r²SCAN", "starting_structure": "a measured one from the Crystallography Open Database"}, "values": {"static_permittivity": 12.1, "electronic_permittivity": 3.97, "ionic_permittivity": 8.18, "refractive_index": 1.99, "principal_refractive_indices": [1.924, 2.017, 2.035], "birefringence": 0.111, "reflectance_below_the_gap": 0.11, "electronic_polarisability_Å3_per_formula_unit": 14.0, "static_permittivity_tensor": [[11.0, 0, 0], [0, 12.2, 0], [0, 0, 13.2]], "electronic_permittivity_tensor": [[4.14, 0, 0], [0, 3.7, 0], [0, 0, 4.07]], "born_charges_e": [{"site": "Y1", "mean": 3.94, "tensor": [[3.64, 0.01, 0.22], [0.22, 4.12, 0.37], [0.24, -0.01, 4.07]]}, {"site": "Y2", "mean": 3.95, "tensor": [[3.64, -0.02, 0.22], [-0.18, 4.13, -0.35], [0.26, -0.09, 4.08]]}, {"site": "Cu1", "mean": 1.64, "tensor": [[2.2, -0.46, -0.24], [-0.33, 0.89, -0.12], [-0.21, -0.16, 1.81]]}, {"site": "Cu2", "mean": 1.63, "tensor": [[2.21, -0.45, -0.25], [-0.32, 0.87, -0.12], [-0.21, -0.16, 1.81]]}, {"site": "O1", "mean": -2.42, "tensor": [[-2.31, -0.1, 0.28], [-0.15, -2.13, 0.04], [0.35, -0.2, -2.82]]}, {"site": "O2", "mean": -2.13, "tensor": [[-2.45, 0.23, -0.18], [0.04, -1.94, -0.01], [-0.32, -0.1, -2.01]]}, {"site": "O3", "mean": -2.04, "tensor": [[-2.16, 0, -0.26], [0.01, -1.88, 0], [-0.16, 0, -2.08]]}, {"site": "O4", "mean": -2.42, "tensor": [[-2.31, 0.11, 0.28], [0.04, -2.13, 0.01], [0.35, 0.11, -2.83]]}, {"site": "O5", "mean": -2.14, "tensor": [[-2.45, 0.25, -0.18], [0.05, -1.94, -0.01], [-0.31, -0.05, -2.03]]}], "infrared_active_frequencies_cm-1": [72, 77, 78, 87, 94, 97, 102, 105, 113, 124, 127, 130, 132, 134, 135, 137, 149, 156, 168, 172, 190, 196, 196, 205, 206, 207, 221, 233, 237, 251, 256, 266, 268, 291, 295, 297, 300, 301, 313, 320, 321, 326, 327, 338, 340, 343, 344, 345, 349, 354, 368, 374, 390, 393, 405, 411, 415, 422, 436, 441, 445, 475, 478, 489, 503, 505, 513, 518, 532, 547, 548, 587, 590, 610, 610, 618, 621, 628], "permittivity_that_each_adds": [0.47, 0.0, 0.06, 0.03, 0.02, 0.0, 0.1, 0.03, 0.02, 0.09, 0.01, 0.0, 0.07, 0.05, 0.01, 0.0, 0.31, 0.0, 0.0, 0.04, 0.33, 0.0, 0.1, 0.0, 0.04, 0.79, 0.0, 0.14, 0.0, 0.03, 0.0, 0.1, 0.0, 0.07, 0.0, 0.0, 0.11, 0.12, 1.13, 0.43, 0.07, 0.05, 0.0, 0.03, 0.06, 0.03, 0.0, 0.02, 0.11, 0.03, 0.09, 0.07, 0.85, 0.01, 0.01, 0.05, 1.08, 0.01, 0.0, 0.59, 0.0, 0.0, 0.22, 0.0, 0.01, 0.0, 0.0, 0.0, 0.02, 0.04, 0.0, 0.0, 0.0, 0.02, 0.0, 0.01, 0.0, 0.0], "other_optical_frequencies_cm-1": [69, 77, 91, 109, 126, 134, 153, 172, 195, 219, 234, 266, 296, 314, 320, 326, 349, 355, 371, 423, 435, 489, 503, 518, 549, 619, 627], "highest_polar_longitudinal_frequency_cm-1": 647}, "ground_state": {"method": "r²SCAN", "program": "dft", "energy_above_hull_meV_per_atom": 31, "magnetic_order": "antiferromagnetic"}, "notes_on_the_results": {"notes": ["Of the 8.18 that the ions add to the mean permittivity, 1.13 comes from the vibration at 313 cm⁻¹ (kinetic energy 79% O and 11% Y), 1.08 from that at 415 cm⁻¹ (78% O and 17% Cu) and 0.85 from that at 390 cm⁻¹ (76% O and 22% Cu). The lowest vibration that adds 0.1 or more is at 72 cm⁻¹ (41% Y, 37% Cu and 22% O), and adds 0.47. The polar vibrations' mean frequency, weighted by what each adds and taken over inverse squares, is 190 cm⁻¹.", "The lowest optical vibration's kinetic energy is 59% Y, 24% Cu and 17% O, and the highest one's 94% O.", "Where the gap without exact exchange is narrow or closed, as it is here, HSE06's electronic permittivity can be far off.", "For comparison, the crystal was relaxed again and calculated wholly in PBEsol, with a U of 7 eV on Cu. Its volume there is 1.1% smaller. That gives a mean electronic permittivity of 4.90 and a static one of 13.5, with the lowest vibration at 68 cm⁻¹. That relaxation, and any run in PBEsol with phonons or Berry phases, count in this record's times, but not in its values.", "The remaining notes are on the crystal's structure and ground state.", "Without a U, the gap in r²SCAN of a compound with moments on an open d shell can be several times too narrow."]}, "run_times": {"this_property": ["r²SCAN finite-difference Γ-point phonons with their ground state (36 atoms, 60 k-points, spin-polarised): 3.9 h on 16 vCPUs (AMD EPYC).", "r²SCAN single point with Berry-phase polarisation, 55 runs (36 atoms, 132 k-points, spin-polarised): 8.9 to 20 min each on 16 vCPUs (AMD EPYC), summing to 12 h.", "HSE06 single point (36 atoms, 20 k-points, spin-polarised): 3.4 min on 16 vCPUs (AMD EPYC).", "HSE06 DFPT permittivity and Born charges with their ground state (36 atoms, 20 k-points, spin-polarised): 71 min on 32 vCPUs (AMD EPYC).", "PBEsol+U single point, 2 runs (36 atoms, 24 k-points, spin-polarised): 64 to 74 s each on 4 vCPUs (AMD EPYC).", "PBEsol+U single point (36 atoms, 108 k-points, spin-polarised): 65 s on 16 vCPUs (AMD EPYC).", "PBEsol+U search for the lowest filling of the orbitals (36 atoms, 6 k-points, spin-polarised, light settings): 65 s on 4 vCPUs (AMD EPYC).", "PBEsol+U relaxation (36 atoms, 24 k-points, spin-polarised, 5 steps): 49 s on 16 vCPUs (AMD EPYC).", "PBEsol+U single point with band energies, 3 runs (36 atoms, 108 k-points, spin-polarised): from 80 s (bands at 20 k-points) to 1.9 min (bands at 62 k-points) on 16 vCPUs (AMD EPYC), summing to 4.8 min.", "PBEsol+U DFPT Γ-point phonons, permittivity and Born charges with their ground state (36 atoms, 40 k-points, 160-point k-mesh for the field's response in a reduced basis, spin-polarised): 1.9 h on 32 vCPUs (AMD EPYC).", "Together these used 350 vCPU-hours."]}}